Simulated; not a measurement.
{"formula": "YPdPtIn", "space_group": "P-3m1", "property": "plasma frequency and Fermi velocity", "method": {"name": "r²SCAN", "program": "The DFT code and BoltzTraP2 26.3.1", "known_error": "In our tests on 28 metals, its plasma frequencies missed the measured ones by 13% in the median and were mostly too high, most of all in the magnets Fe and FeSn, at 1.7 and 2.6 times the measured."}, "notes": ["BoltzTraP2 interpolated the bands from 429 irreducible k-points. The sums over the Fermi surface are at 300 K, without spin–orbit coupling. The plasma frequency is Drude's, unscreened. All electrons are taken to have one mean free path λ, which isn't calculated. Correlations that make electrons heavier are left out."], "values": {"plasma_frequency_eV": 4.74, "rms_fermi_velocity_1e5_m_per_s": 5.66, "resistivity_times_mean_free_path_1e-16_ohm_m2": 13.5, "lowest_plasma_frequency_eV": 3.58, "highest_plasma_frequency_eV": 5.22, "resistivity_times_mean_free_path_along_best_axis_1e-16_ohm_m2": 11.3, "resistivity_times_mean_free_path_along_worst_axis_1e-16_ohm_m2": 22.2}, "structure": {"cell": {"a": 4.558, "c": 8.99}, "sites": [["Y", "2d", "1/3", "2/3", 0.2447], ["Pd", "2d", "1/3", "2/3", 0.5835], ["Pt", "2d", "1/3", "2/3", 0.9061], ["In", "1a", 0, 0, 0], ["In", "1b", 0, 0, 0.5]], "relaxed_in": "r²SCAN", "starting_structure": "a calculated one from the Open Quantum Materials Database"}, "ground_state": {"method": "r²SCAN", "program": "dft", "energy_above_hull_meV_per_atom": 7, "magnetic_order": "none"}, "notes_on_the_results": {"notes": ["The plasma frequency is 5.22 eV in the ab plane and 3.58 along c, with a root mean square of 4.74. On their own k-mesh, these sums have 0.54 states per eV and atom at the Fermi level.", "The resistivity times λ is 11.3 × 10⁻¹⁶ Ω m² in the ab plane and 22.2 along c, with a harmonic mean of 13.5.", "The remaining notes are on the crystal's structure and ground state.", "The crystal lies 7 meV per atom above another structure of this formula, one from OQMD in space group P6_3mc."]}, "run_times": {"this_property": ["r²SCAN single point with band energies (8 atoms, 375 k-points, bands at 69 k-points): 18 s on 4 vCPUs (AMD EPYC).", "r²SCAN single point with band energies, 4 runs (8 atoms, 375 k-points): from 10 s (bands at 192 k-points) to 18 s (bands at 429 k-points) on 16 vCPUs (AMD EPYC), summing to 61 s.", "BoltzTraP2, band interpolation and Boltzmann transport, 3 runs (8 atoms, 5 bands): from 6 s (69 irreducible k-points) to 7 s (429 irreducible k-points) on 4 vCPUs (AMD EPYC), summing to 19 s.", "Together these used 19 vCPU-minutes."]}}